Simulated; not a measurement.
{"formula": "Ca2Ag3AuGa4", "space_group": "P-4m2", "property": "Bader charges", "method": {"name": "r²SCAN, with Bader's analysis of the density", "program": "our DFT code", "known_error": "In our tests on over 100 crystals, our DFT code's and VASP's mean charges of an element differed by 0.01 e in the median, and by about 0.3 e at most, in perchlorates, where our DFT code's match a calculation with all the electrons."}, "notes": ["Sites are numbered by element in the order of the structure's list, and are given only where an element's atoms differ by 0.05 e or more.", "A Bader charge is not an oxidation state: in a salt it's usually smaller, and in an alloy it also counts how the atoms share the space.", "Our own script averages the atoms' charges, and gives any maximum of the density on a bond between two like atoms of a non-metal or metalloid to those atoms.", "Electrons between the atoms, as in an electride, count as an atom's unless the density has a maximum there.", "The values leave out spin–orbit coupling."], "values": {"mean_charges_e": {"Ca": 1.44, "Ag": -0.68, "Au": -0.99, "Ga": 0.04}, "charges_of_unlike_sites_e": {"Ag1": -0.39, "Ag2": -0.82, "Ga1": 0.0, "Ga2": 0.01, "Ga3": 0.06}, "mean_basin_volumes_Å3": {"Ca": 14.9, "Ag": 23.8, "Au": 26.0, "Ga": 19.3}}, "structure": {"cell": {"a": 4.309, "c": 11.016}, "sites": [["Ca", "2g", 0, 0.5, 0.2485], ["Ag", "1a", 0, 0, 0], ["Ag", "2g", 0, 0.5, 0.6384], ["Au", "1b", 0.5, 0.5, 0], ["Ga", "1c", 0.5, 0.5, 0.5], ["Ga", "1d", 0, 0, 0.5], ["Ga", "2g", 0, 0.5, 0.8681]], "relaxed_in": "r²SCAN", "starting_structure": "a calculated one from the Alexandria database"}, "ground_state": {"method": "r²SCAN", "program": "our DFT code", "energy_above_hull_meV_per_atom": 85, "magnetic_order": "none"}, "run_times": {"this_property": ["Our DFT code, r²SCAN single point with Bader charges (10 atoms, 432 k-points): 53 s on 4 vCPUs (Intel Xeon)."]}}